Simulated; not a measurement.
{"formula": "Sr3(SH)4S", "space_group": "P-3m1", "property": "refractive index and optical absorption", "method": {"name": "r²SCAN+rVV10 by independent particles, moved to HSE06's gap, without excitons, local fields, phonons or spin–orbit coupling", "program": "dft", "known_error": "In our tests on 54 crystals with direct gaps over 1.2 eV, it missed the refractive index measured below the gap by 3% on average, while Abbe numbers were about a quarter too high, and absorption near the edge was often only half the measured."}, "notes": ["Local fields would lower the index and the absorption most for light polarised perpendicular to its layers. In our tests on four layered semiconductors, that index less the one within the layers was 0.2 to 0.6 too high, so a large birefringence may be half the real one, and a small one many times too small or of the wrong sign.", "The remaining notes are on the crystal's structure and ground state.", "The gap in r²SCAN+rVV10 is typically 20 to 30% too narrow, by our tests."], "structure": {"cell": {"a": 4.486, "c": 15.626}, "sites": [["Sr", "1a", 0, 0, 0], ["Sr", "2d", "1/3", "2/3", 0.3918], ["H", "2d", "1/3", "2/3", 0.1777], ["H", "2d", "1/3", "2/3", 0.7865], ["S", "1b", 0, 0, 0.5], ["S", "2d", "1/3", "2/3", 0.0919], ["S", "2d", "1/3", "2/3", 0.7006]], "relaxed_in": "r²SCAN+rVV10", "starting_structure": "a calculated one, made by putting other elements into a structure from the Materials Project or the Crystallography Open Database and relaxing it with the learned potential PET-OMat"}, "values": {"refractive_index_at_long_wavelengths": 1.86, "electronic_permittivity": 3.46, "refractive_index_at_589_nm": 1.91, "refractive_index_at_589_nm_by_polarisation": {"across c": 1.92, "along c": 1.9}, "birefringence_at_long_wavelengths": 0.011, "birefringence_at_589_nm": 0.021, "abbe_number": 24, "onset_of_direct_absorption_at_1_per_μm_eV": 4.54, "onset_above_band_gap_eV": 0.41, "onset_of_direct_absorption_at_10_per_μm_eV": 4.7, "direct_absorption_at_589_nm_per_μm": 0, "efficiency_of_an_ideal_solar_cell_0.5_μm_thick_by_direct_absorption_percent": 0.0}, "ground_state": {"method": "r²SCAN+rVV10", "program": "dft", "energy_above_hull_meV_per_atom": 57, "magnetic_order": "none"}, "notes_on_the_results": {"notes": ["Every transition is moved up by 0.70 eV, which makes the least direct gap 4.54 eV, as in HSE06. The band gap in HSE06 is 4.13 eV, and without phonons nothing is absorbed between the two.", "The transition across r²SCAN+rVV10's least direct gap, at M, is weak: its Kane energy 2|p|²/m is 0.56 eV, as a mean over polarisations (0.44 across c and 0.79 along c). The first transition at that point whose mean Kane energy is 1 eV or more lies 0.31 eV higher.", "Up to 12 eV, the mean ε₂, smoothed by 0.1 eV, has peaks of 4.3 at 7.2 eV, 4.8 at 8.7 eV and 4.7 at 10.2 eV.", "The onsets share the error of HSE06's gap. In our tests on crystals other than halides to which it gave 4 to 6 eV, HSE06 missed 14 measured band gaps by 0.4 eV on average, nearly always too narrow, and 28 edges of absorption by as much, either way."]}, "run_times": {"this_property": ["HSE06 single point with band energies (12 atoms, 36 k-points, bands at 2 k-points): 24 s on 16 vCPUs (Intel Xeon).", "r²SCAN+rVV10 single point with independent-particle optics (12 atoms, 98 k-points, 99 bands, k·p interpolation between the k-points): 65 s on 4 vCPUs (Intel Xeon).", "r²SCAN+rVV10 single point with independent-particle optics (12 atoms, 98 k-points, 1 k-point for the optics, 42 empty bands): 34 s on 4 vCPUs (Intel Xeon).", "Together these used 13 vCPU-minutes."]}}